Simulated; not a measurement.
{"series": "The cleavage of hcp crystals on (0 1 -1 2)", "what_changes": "the crystal", "about": "These values are gathered from the members' own records, and the series may have further members that aren't given here. A pair of members is compared in the methods that have both. The methods disagree on it if two put it in opposite orders, each by more than any stated margin, and it's otherwise too close to tell if one is within that margin. Signs are counted likewise. A percentage is null where the mean size is within the margin. Agreement between methods doesn't show that they're right.", "quantities": [{"quantity": "the lowest relaxed work of separation, in J/m²", "methods_and_checks": [{"for": ["Be", "Mg", "Sc", "Y", "Ru"], "about": "The work of separation is the energy to part the crystal at a cut, per unit area, and so is the sum of the two new faces' energies. The rigid one moves the two sides apart with no atom relaxed, and the traction is its slope with the opening. r²SCAN relaxed a member in VASP 6.6.1 (a patched build), and any other functional is a single point on its structures, strained to its own lattice but for HSE06 and r²SCAN+rVV10. The main method missed its check against published measurements, most of them taken from abstracts or at second hand: Griffith's toughness was off by 64% (1.3 MPa√m) at the median of 12 measured planes of metallic crystals, and too low in 9, as plastic flow adds to the real one, and the order was right in 60% of the pairs whose measurements differ by over 30%. The plane of lowest toughness was one that is seen to cleave most readily in 36 of 47 crystals."}, {"for": ["Co"], "about": "The work of separation is the energy to part the crystal at a cut, per unit area, and so is the sum of the two new faces' energies. The rigid one moves the two sides apart with no atom relaxed, and the traction is its slope with the opening. PBEsol relaxed a member in VASP 6.6.1 (a patched build), and any other functional is a single point on its structures, strained to its own lattice but for HSE06 and r²SCAN+rVV10. The main method missed its check against published measurements, most of them taken from abstracts or at second hand: Griffith's toughness was off by 64% (1.3 MPa√m) at the median of 12 measured planes of metallic crystals, and too low in 9, as plastic flow adds to the real one, and the order was right in 60% of the pairs whose measurements differ by over 30%. The plane of lowest toughness was one that is seen to cleave most readily in 36 of 47 crystals."}], "members": [{"member": "Be", "r2SCAN": 4.39, "PBEsol": 4.65, "RPBE": 3.99, "r2SCAN+rVV10": 4.76}, {"member": "Mg", "r2SCAN": 1.57, "PBEsol": 1.564, "RPBE": 1.285, "r2SCAN+rVV10": 1.748}, {"member": "Sc", "note": "r²SCAN gives the unstrained Sc moments of up to 0.26 μB, which lower it by 31 meV an atom. It isn't a ferromagnet, so that was taken as the functional's error, and its own atoms were given no moments.", "r2SCAN": 2.63, "PBEsol": 2.73, "RPBE": 2.28, "r2SCAN+rVV10": 2.87}, {"member": "Co", "PBEsol": 6.01, "r2SCAN": 5.26, "RPBE": 4.53, "r2SCAN+rVV10": 5.96}, {"member": "Y", "note": "r²SCAN gives the unstrained Y moments of up to 0.39 μB, which lower it by 30 meV an atom. It isn't a ferromagnet, so that was taken as the functional's error, and its own atoms were given no moments.", "r2SCAN": 2.16, "PBEsol": 2.26, "RPBE": 1.886, "r2SCAN+rVV10": 2.39}, {"member": "Ru", "r2SCAN": 6.67, "PBEsol": 7.14, "RPBE": 5.69, "r2SCAN+rVV10": 7.52}], "agreement": {"margin": 0.03, "all methods": {"on_each_member's_sign": {"agree": 6, "disagree": 0}, "on_each_pair's_order": {"agree": 15, "disagree": 0}}, "PBEsol against r2SCAN": {"on_each_member's_sign": {"agree": 6, "disagree": 0}, "on_each_pair's_order": {"agree": 15, "disagree": 0}, "mean_difference": 0.279, "mean_absolute_difference_as_percent_of_the_mean_size": 7.4, "mean_absolute_difference_in_changes_between_members_as_percent_of_their_mean_size": 13.8}, "RPBE against r2SCAN": {"on_each_member's_sign": {"agree": 6, "disagree": 0}, "on_each_pair's_order": {"agree": 15, "disagree": 0}, "mean_difference": -0.503, "mean_absolute_difference_as_percent_of_the_mean_size": 13.3, "mean_absolute_difference_in_changes_between_members_as_percent_of_their_mean_size": 13.4}, "r2SCAN+rVV10 against r2SCAN": {"on_each_member's_sign": {"agree": 6, "disagree": 0}, "on_each_pair's_order": {"agree": 15, "disagree": 0}, "mean_difference": 0.428, "mean_absolute_difference_as_percent_of_the_mean_size": 11.3, "mean_absolute_difference_in_changes_between_members_as_percent_of_their_mean_size": 13.4}}}, {"quantity": "the rigid work of separation, in J/m²", "methods_and_checks": [{"for": ["Be", "Mg", "Sc", "Y", "Ru"], "about": "The work of separation is the energy to part the crystal at a cut, per unit area, and so is the sum of the two new faces' energies. The rigid one moves the two sides apart with no atom relaxed, and the traction is its slope with the opening. r²SCAN relaxed a member in VASP 6.6.1 (a patched build), and any other functional is a single point on its structures, strained to its own lattice but for HSE06 and r²SCAN+rVV10. The main method missed its check against published measurements, most of them taken from abstracts or at second hand: Griffith's toughness was off by 64% (1.3 MPa√m) at the median of 12 measured planes of metallic crystals, and too low in 9, as plastic flow adds to the real one, and the order was right in 60% of the pairs whose measurements differ by over 30%. The plane of lowest toughness was one that is seen to cleave most readily in 36 of 47 crystals."}, {"for": ["Co"], "about": "The work of separation is the energy to part the crystal at a cut, per unit area, and so is the sum of the two new faces' energies. The rigid one moves the two sides apart with no atom relaxed, and the traction is its slope with the opening. PBEsol relaxed a member in VASP 6.6.1 (a patched build), and any other functional is a single point on its structures, strained to its own lattice but for HSE06 and r²SCAN+rVV10. The main method missed its check against published measurements, most of them taken from abstracts or at second hand: Griffith's toughness was off by 64% (1.3 MPa√m) at the median of 12 measured planes of metallic crystals, and too low in 9, as plastic flow adds to the real one, and the order was right in 60% of the pairs whose measurements differ by over 30%. The plane of lowest toughness was one that is seen to cleave most readily in 36 of 47 crystals."}], "members": [{"member": "Be", "r2SCAN": 4.84, "PBEsol": 5.08, "RPBE": 4.39, "r2SCAN+rVV10": 5.19}, {"member": "Mg", "r2SCAN": 1.604, "PBEsol": 1.586, "RPBE": 1.309, "r2SCAN+rVV10": 1.774}, {"member": "Sc", "note": "r²SCAN gives the unstrained Sc moments of up to 0.26 μB, which lower it by 31 meV an atom. It isn't a ferromagnet, so that was taken as the functional's error, and its own atoms were given no moments.", "r2SCAN": 2.78, "PBEsol": 2.86, "RPBE": 2.4, "r2SCAN+rVV10": 3.03}, {"member": "Co", "PBEsol": 6.16, "r2SCAN": 5.37, "RPBE": 4.65, "r2SCAN+rVV10": 6.09}, {"member": "Y", "note": "r²SCAN gives the unstrained Y moments of up to 0.39 μB, which lower it by 30 meV an atom. It isn't a ferromagnet, so that was taken as the functional's error, and its own atoms were given no moments.", "r2SCAN": 2.28, "PBEsol": 2.35, "RPBE": 1.971, "r2SCAN+rVV10": 2.51}, {"member": "Ru", "r2SCAN": 7.02, "PBEsol": 7.49, "RPBE": 5.98, "r2SCAN+rVV10": 7.89}], "agreement": {"margin": 0.03, "all methods": {"on_each_member's_sign": {"agree": 6, "disagree": 0}, "on_each_pair's_order": {"agree": 15, "disagree": 0}}, "PBEsol against r2SCAN": {"on_each_member's_sign": {"agree": 6, "disagree": 0}, "on_each_pair's_order": {"agree": 15, "disagree": 0}, "mean_difference": 0.272, "mean_absolute_difference_as_percent_of_the_mean_size": 7.0, "mean_absolute_difference_in_changes_between_members_as_percent_of_their_mean_size": 14.1}, "RPBE against r2SCAN": {"on_each_member's_sign": {"agree": 6, "disagree": 0}, "on_each_pair's_order": {"agree": 15, "disagree": 0}, "mean_difference": -0.532, "mean_absolute_difference_as_percent_of_the_mean_size": 13.4, "mean_absolute_difference_in_changes_between_members_as_percent_of_their_mean_size": 13.1}, "r2SCAN+rVV10 against r2SCAN": {"on_each_member's_sign": {"agree": 6, "disagree": 0}, "on_each_pair's_order": {"agree": 15, "disagree": 0}, "mean_difference": 0.432, "mean_absolute_difference_as_percent_of_the_mean_size": 10.8, "mean_absolute_difference_in_changes_between_members_as_percent_of_their_mean_size": 13.2}}}, {"quantity": "the peak of the rigid traction, in GPa", "methods_and_checks": [{"for": ["Be", "Mg", "Sc", "Y", "Ru"], "about": "The work of separation is the energy to part the crystal at a cut, per unit area, and so is the sum of the two new faces' energies. The rigid one moves the two sides apart with no atom relaxed, and the traction is its slope with the opening. r²SCAN relaxed a member in VASP 6.6.1 (a patched build), and any other functional is a single point on its structures, strained to its own lattice but for HSE06 and r²SCAN+rVV10. The main method missed its check against published measurements, most of them taken from abstracts or at second hand: Griffith's toughness was off by 64% (1.3 MPa√m) at the median of 12 measured planes of metallic crystals, and too low in 9, as plastic flow adds to the real one, and the order was right in 60% of the pairs whose measurements differ by over 30%. The plane of lowest toughness was one that is seen to cleave most readily in 36 of 47 crystals."}, {"for": ["Co"], "about": "The work of separation is the energy to part the crystal at a cut, per unit area, and so is the sum of the two new faces' energies. The rigid one moves the two sides apart with no atom relaxed, and the traction is its slope with the opening. PBEsol relaxed a member in VASP 6.6.1 (a patched build), and any other functional is a single point on its structures, strained to its own lattice but for HSE06 and r²SCAN+rVV10. The main method missed its check against published measurements, most of them taken from abstracts or at second hand: Griffith's toughness was off by 64% (1.3 MPa√m) at the median of 12 measured planes of metallic crystals, and too low in 9, as plastic flow adds to the real one, and the order was right in 60% of the pairs whose measurements differ by over 30%. The plane of lowest toughness was one that is seen to cleave most readily in 36 of 47 crystals."}], "members": [{"member": "Be", "r2SCAN": 40.4, "PBEsol": 39.1, "RPBE": 36.5, "r2SCAN+rVV10": 40.7}, {"member": "Mg", "r2SCAN": 8.51, "PBEsol": 7.62, "RPBE": 6.83, "r2SCAN+rVV10": 8.71}, {"member": "Sc", "note": "r²SCAN gives the unstrained Sc moments of up to 0.26 μB, which lower it by 31 meV an atom. It isn't a ferromagnet, so that was taken as the functional's error, and its own atoms were given no moments.", "r2SCAN": 11.5, "PBEsol": 11.6, "RPBE": 9.96, "r2SCAN+rVV10": 12.0}, {"member": "Co", "PBEsol": 37.7, "r2SCAN": 31.7, "RPBE": 29.3, "r2SCAN+rVV10": 33.8}, {"member": "Y", "note": "r²SCAN gives the unstrained Y moments of up to 0.39 μB, which lower it by 30 meV an atom. It isn't a ferromagnet, so that was taken as the functional's error, and its own atoms were given no moments.", "r2SCAN": 8.89, "PBEsol": 9.36, "RPBE": 7.91, "r2SCAN+rVV10": 9.32}, {"member": "Ru", "r2SCAN": 43.0, "PBEsol": 45.6, "RPBE": 37.9, "r2SCAN+rVV10": 45.4}], "agreement": {"margin": 0.3, "all methods": {"on_each_member's_sign": {"agree": 6, "disagree": 0}, "on_each_pair's_order": {"agree": 15, "disagree": 0}}, "PBEsol against r2SCAN": {"on_each_member's_sign": {"agree": 6, "disagree": 0}, "on_each_pair's_order": {"agree": 15, "disagree": 0}, "mean_difference": 1.16, "mean_absolute_difference_as_percent_of_the_mean_size": 7.9, "mean_absolute_difference_in_changes_between_members_as_percent_of_their_mean_size": 16.5}, "RPBE against r2SCAN": {"on_each_member's_sign": {"agree": 6, "disagree": 0}, "on_each_pair's_order": {"agree": 15, "disagree": 0}, "mean_difference": -2.6, "mean_absolute_difference_as_percent_of_the_mean_size": 10.8, "mean_absolute_difference_in_changes_between_members_as_percent_of_their_mean_size": 9.9}, "r2SCAN+rVV10 against r2SCAN": {"on_each_member's_sign": {"agree": 6, "disagree": 0}, "on_each_pair's_order": {"agree": 15, "disagree": 0}, "mean_difference": 0.988, "mean_absolute_difference_as_percent_of_the_mean_size": 4.1, "mean_absolute_difference_in_changes_between_members_as_percent_of_their_mean_size": 5.7}}}, {"quantity": "Griffith's toughness at its least, in MPa√m", "methods_and_checks": [{"for": ["Be", "Mg", "Sc", "Y", "Ru"], "about": "The work of separation is the energy to part the crystal at a cut, per unit area, and so is the sum of the two new faces' energies. The rigid one moves the two sides apart with no atom relaxed, and the traction is its slope with the opening. r²SCAN relaxed a member in VASP 6.6.1 (a patched build), and any other functional is a single point on its structures, strained to its own lattice but for HSE06 and r²SCAN+rVV10. The main method missed its check against published measurements, most of them taken from abstracts or at second hand: Griffith's toughness was off by 64% (1.3 MPa√m) at the median of 12 measured planes of metallic crystals, and too low in 9, as plastic flow adds to the real one, and the order was right in 60% of the pairs whose measurements differ by over 30%. The plane of lowest toughness was one that is seen to cleave most readily in 36 of 47 crystals."}, {"for": ["Co"], "about": "The work of separation is the energy to part the crystal at a cut, per unit area, and so is the sum of the two new faces' energies. The rigid one moves the two sides apart with no atom relaxed, and the traction is its slope with the opening. PBEsol relaxed a member in VASP 6.6.1 (a patched build), and any other functional is a single point on its structures, strained to its own lattice but for HSE06 and r²SCAN+rVV10. The main method missed its check against published measurements, most of them taken from abstracts or at second hand: Griffith's toughness was off by 64% (1.3 MPa√m) at the median of 12 measured planes of metallic crystals, and too low in 9, as plastic flow adds to the real one, and the order was right in 60% of the pairs whose measurements differ by over 30%. The plane of lowest toughness was one that is seen to cleave most readily in 36 of 47 crystals."}], "members": [{"member": "Be", "r2SCAN": 1.24}, {"member": "Mg", "r2SCAN": 0.308}, {"member": "Sc", "note": "r²SCAN gives the unstrained Sc moments of up to 0.26 μB, which lower it by 31 meV an atom. It isn't a ferromagnet, so that was taken as the functional's error, and its own atoms were given no moments.", "r2SCAN": 0.439}, {"member": "Co", "PBEsol": 1.41}, {"member": "Y", "note": "r²SCAN gives the unstrained Y moments of up to 0.39 μB, which lower it by 30 meV an atom. It isn't a ferromagnet, so that was taken as the functional's error, and its own atoms were given no moments.", "r2SCAN": 0.372}, {"member": "Ru", "r2SCAN": 1.91}]}]}